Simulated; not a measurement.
{"formula": "BaZnSiO4", "space_group": "P6_3", "property": "surface energy and band edges", "of": {"face": "(0 0 0 1)", "terminations": ["3 Zn, with 3 O at 0.11 Å beneath it as cut", "2 Ba, with BaO3 at 0.27 Å beneath it as cut"]}, "method": {"name": "r²SCAN on a slab", "program": "dft"}, "notes": ["The cut breaks 12.6 Ba–O (2.73 to 3.01 Å) and 4.2 Zn–O (1.96 Å) bonds per nm², for the two new faces together.", "The slab's two sides differ, so its energy and stress are their means, and any pair of numbers is in the order of the terminations.", "The slab is bare and stoichiometric. A learned potential (PET-OMat) chose its cut.", "The remaining notes are on the crystal's structure and ground state.", "The gap in r²SCAN is typically 20 to 30% too narrow, by our tests."], "caution": "Some of these results are doubtful; see the notes after them.", "structure": {"cell": {"a": 9.097, "c": 8.727}, "sites": [["Ba", "2a", 0, 0, 0], ["Ba", "2b", "1/3", "2/3", 0.0291], ["Ba", "2b", "1/3", "2/3", 0.5301], ["Zn", "6c", 0.0107, 0.3299, 0.2171], ["Si", "6c", 0.0119, 0.3399, 0.8185], ["O", "6c", 0.0657, 0.3486, 0.9979], ["O", "6c", 0.0882, 0.2344, 0.7297], ["O", "6c", 0.0957, 0.5349, 0.757], ["O", "6c", 0.1945, 0.7616, 0.3009]], "relaxed_in": "r²SCAN", "starting_structure": "a calculated one from the Materials Project", "slab": {"atoms": 126, "thickness_A": 26.2, "surface_cell": {"a": 9.1, "b": 9.1, "gamma": 120.0}}}, "values": {"mean_surface_energy_J_per_m2": null, "ionisation_energy_eV": null, "electron_affinity_eV": null}, "ground_state": {"method": "r²SCAN", "program": "dft", "energy_above_hull_meV_per_atom": 10, "magnetic_order": "none"}, "notes_on_the_results": {"notes": ["Those differ slightly, which adds to the error of any difference between the runs, and can by itself fail a check.", "As cut, the slab has an electric field inside, from a polar cut or from charge that passes between its sides, and it wasn't relaxed. Another termination of this face needn't have one. Such a field tilts a slab's levels, and makes its energy depend on its thickness. So its figures are unreliable, and none is given as a value."], "on_the_method": {"known_error": "None applies, since it gives no value."}}, "run_times": {"this_property": ["The learned potential PET-OMat, first guess at the structure, which DFT may not use (42 atoms): 9 s on 4 vCPUs (AMD EPYC).", "The learned potential PET-OMat, screening and relaxations of candidate slabs, 6 runs: from 1.9 min (at most 128 atoms, 1 face) to 12 min (at most 200 atoms, 5 faces) on 16 vCPUs, summing to 36 min.", "r²SCAN relaxation in a fixed cell, 4 runs (4 k-points, cell with vacuum): from 76 s (84 atoms, 7 steps) to 6.2 min (210 atoms, 7 steps) on 16 vCPUs (Intel Xeon), summing to 11 min.", "r²SCAN single point, 5 runs: from 37 s (42 atoms, 3×3×3 k-mesh) to 2.5 min (84 atoms, 9 k-points, cell with vacuum) on 4 vCPUs (Intel Xeon), summing to 6.8 min.", "r²SCAN single point, 17 runs: from 28 s (126 atoms, 2 k-points, cell with vacuum) to 36 min (210 atoms, 18 k-points, cell with vacuum) on 16 vCPUs (Intel Xeon), summing to 1.9 h.", "r²SCAN single point (42 atoms, 288 k-points): 4 s on one H100 GPU.", "r²SCAN single point with band energies, 2 runs (bands at 14 k-points, cell with vacuum): 2.7 min (126 atoms, 9 k-points) and 8.3 min (210 atoms, 6 k-points) on 16 vCPUs (Intel Xeon).", "r²SCAN single point with band energies, 2 runs (42 atoms, bands at 1 k-point): 25 s (12 k-points) and 43 s (3×3×3 k-mesh) on 4 vCPUs (Intel Xeon).", "r²SCAN single point, 2 runs (126 atoms, cell with vacuum): 4.2 min (9 k-points) and 9.4 min (36 k-points) on 16 vCPUs (Intel Xeon).", "HSE06 single point with band energies (42 atoms, 12 k-points, bands at 2 k-points): 46 s on 16 vCPUs (Intel Xeon).", "HSE06 single point (126 atoms, 2 k-points, cell with vacuum): 2.4 min on 16 vCPUs (Intel Xeon).", "Together these used 50 vCPU-hours and 4 s of an H100.", "These runs were for 8 cuts of its faces together."]}}